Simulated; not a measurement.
{"formula": "Na2CaIrCl8", "space_group": "P2/m", "property": "Mössbauer parameters", "of": {"nucleus": "193Ir"}, "method": {"name": "r²SCAN+rVV10", "program": "dft", "known_error": "These runs use the DFT code's usual PAW data, as the ground state did."}, "notes": ["The hyperfine field rests on the calculated magnetic order, leaves out its orbital and dipolar parts, which can be as large, and isn't given as a value. It has hardly been tested at this nucleus, and may be several times off.", "Spin–orbit coupling is left out, which can move the gradients at and beside Ir. In our tests it moved some heavy elements' by next to nothing, and Bi's in Bi₂Se₃ by over half.", "The gradients are those of the magnetic state, whose order, uneven filling of the orbitals or slight distortion can give a site a gradient or an asymmetry that the structure's symmetry forbids.", "The gradient at Ir depends on how its open d shell is filled, which spin–orbit coupling, left out here, can change. In our tests on four salts of Fe with nearly degenerate d orbitals, the splittings were mostly 1.6 to 3 times too large.", "The remaining notes are on the crystal's structure and ground state.", "Without a U, the gap in r²SCAN+rVV10 of a compound with moments on an open d shell can be several times too narrow.", "The magnetic orders were compared without spin–orbit coupling, which is strong on Ir, and can change which is lowest.", "r²SCAN+rVV10 can choose the wrong magnetic order, or give one to a crystal that really has none."], "values": {"sites": {"Ir": {"isomer_shift_mm_per_s": -1.19, "quadrupole_splitting_mm_per_s": -4.93, "Vzz_1e21_V_per_m2": -31.6, "asymmetry": 0.26, "Vzz_axis": "along b", "contact_hyperfine_field_T": null}}}, "structure": {"cell": {"a": 5.931, "b": 7.94, "c": 6.291, "beta": 90.79}, "sites": [["Na", "2i", 0, 0.2515, 0], ["Ca", "1g", 0.5, 0, 0.5], ["Ir", "1h", 0.5, 0.5, 0.5], ["Cl", "2m", 0.232, 0, 0.1696], ["Cl", "2n", 0.2859, 0.5, 0.1899], ["Cl", "4o", 0.2693, 0.2895, 0.6406]], "relaxed_in": "r²SCAN+rVV10", "starting_structure": "a calculated one from the Alexandria database"}, "ground_state": {"method": "r²SCAN+rVV10", "program": "dft", "energy_above_hull_meV_per_atom": 72, "magnetic_order": "antiferromagnetic"}, "notes_on_the_results": {"notes": ["The parameters are for atoms at rest. Velocities are for the γ ray of 73 keV. The splitting has the sign of eQVzz, for the ground level's tabulated quadrupole moment Q of +751 mb (Stone, IAEA, INDC(NDS)-0833, 2021).", "At Ir the calculation gives a contact hyperfine field of size 22.9 T.", "By Löwdin's projections in the DFT code, Ir's d orbitals hold 7.38 electrons, and dxy + dx²−y² − (dxz + dyz)/2 − dz² is −0.44, with z along the axis of Vzz. These counts move charge from anions to cations, so they compare only between sites with like neighbours, and to about 0.03 electron. A positive imbalance makes Vzz more positive, but uneven p orbitals, which aren't counted, often outweigh it.", "The isomer shift is against Ir metal, from the density at the nucleus by a straight line that is fitted to the measured shifts of 7 sites. So few sites make the known error itself unsure, and five of them are complex ions, which we calculated in salts of our own choice.", "The remaining notes are on the crystal's structure and ground state.", "We don't give the band gap with spin–orbit coupling, which is in doubt."]}, "run_times": {"this_property": ["r²SCAN+rVV10 single point with electric field gradients (24 atoms, 168 k-points, spin-polarised): 42 s on 16 vCPUs (Intel Xeon).", "r²SCAN+rVV10 single point (24 atoms, 168 k-points, spin-polarised): 96 s on 16 vCPUs (Intel Xeon).", "Together these used 37 vCPU-minutes."]}}